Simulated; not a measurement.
{"formula": "Pd4Cu3In2", "space_group": "C2/m", "property": "relaxed structure and formation energy", "method": {"name": "r²SCAN", "program": "dft", "known_error": "On alloys and other crystals with few anions or none in our tests, it missed measured formation enthalpies by 0.05 eV per atom and volumes by 1.5% on average. Its competing phases and elements may have used any of our builds. Put on one zero, their energies agreed within 0.13 meV per atom in nine of ten, but about one magnetic run in fifty ended in another state."}, "notes": ["A learned potential took the relaxation's first steps, and DFT finished it. No distortion of lower symmetry was looked for, except any that an order of spins or orbitals brings, so the crystal may be unstable against one.", "The hull is built from a list of measured and predicted phases of these elements, in the same method. Most of those were relaxed by a learned potential and then loosely by DFT, which in a few left the potential's cell as it was.", "In our tests the cohesive energies of 22 transition metals missed by 0.4 eV per atom on average, and a compound carries its elements' errors in proportion.", "The states at the Fermi level are averaged over about 0.1 eV.", "A label such as Pd1 counts that element's sites, in the structure's order.", "The formation energy is relative to fcc Pd (ferromagnetic in r²SCAN, unlike the real metal; the moments lower that metal by about 10 meV per Pd atom), fcc Cu and tetragonal In.", "Our list of phases has no other structure of this formula, so none was compared."], "values": {"formation_energy_eV_per_atom": -0.337, "energy_above_hull_meV_per_atom": 56, "cohesive_energy_eV_per_atom": 3.99, "band_gap_eV": 0.0, "states_at_fermi_level_per_eV_per_atom": 0.32, "unenhanced_sommerfeld_coefficient_mJ_per_K2_per_mol_of_atoms": 0.75, "density_g_per_cm3": 10.46, "volume_Å3_per_atom": 14.92, "magnetic_order": "none", "dimensions_of_bonding": 3, "is_polar": false, "nearest_neighbours_Å": {"Cu–Cu": 2.5, "Cu–In": 2.69, "Pd–Cu": 2.69}, "neighbours": {"Pd1": "6 Cu (1 at 2.69, 3 at 2.73 and 2 at 2.77 Å), 3 In (2 at 2.70 and 1 at 2.71 Å) and 3 Pd (1 at 2.75 and 2 at 2.92 Å) [cuboctahedron]", "Pd2": "4 Cu (2 at 2.69, 1 at 2.74 and 1 at 2.78 Å), 4 In (2 at 2.72, 1 at 2.75 and 1 at 2.76 Å) and 4 Pd (2 at 2.89 and 2 at 2.92 Å) [cuboctahedron]", "Cu1": "8 Pd (4 at 2.69, 2 at 2.73 and 2 at 2.74 Å) and 4 In at 2.94 Å [cuboctahedron]", "Cu2": "3 Cu (1 at 2.50 and 2 at 2.80 Å), 3 In (1 at 2.69 and 2 at 2.87 Å) and 6 Pd at 2.69 to 2.78 Å [cuboctahedron]", "In": "5 Cu (1 at 2.69, 2 at 2.87 and 2 at 2.94 Å) and 7 Pd at 2.70 to 2.76 Å [cuboctahedron]"}, "lowest_mixture_of_other_formulas": [{"formula": "Pd2CuIn", "space_group": "I4/mmm", "share_of_atoms": 0.889, "formation_energy_eV_per_atom": -0.442, "structure_is_from": "OQMD"}, {"formula": "Cu", "share_of_atoms": 0.111}], "energy_above_that_mixture_meV_per_atom": 56}, "structure": {"cell": {"a": 8.239, "b": 4.068, "c": 8.202, "beta": 102.37}, "sites": [["Pd", "4i", 0.0139, 0, 0.3361], ["Pd", "4i", 0.3386, 0, 0.1094], ["Cu", "2a", 0, 0, 0], ["Cu", "4i", 0.3457, 0, 0.4497], ["In", "4i", 0.3215, 0, 0.7714]], "relaxed_in": "r²SCAN", "before_relaxation": {"source": "a calculated one from the Alexandria database", "space_group": "C2/m", "cell": {"a": 8.262, "b": 4.146, "c": 8.284, "beta": 100.68}, "sites": [["Pd", "4i", 0.0122, 0, 0.3346], ["Pd", "4i", 0.3381, 0, 0.1088], ["Cu", "2a", 0, 0, 0], ["Cu", "4i", 0.3448, 0, 0.4493], ["In", "4i", 0.3224, 0, 0.7717]]}}, "notes_on_the_results": {"notes": ["No lower state came from starting with parallel spins."]}, "run_times": {"relaxation_and_ground_state": ["The learned potential PET-MAD, first guess at the structure, which DFT may not use (9 atoms): 10 s on 4 vCPUs (Intel Xeon).", "r²SCAN single point, 2 runs (9 atoms): 17 s (72 k-points, spin-polarised) and 19 s (288 k-points, light settings) on 4 vCPUs.", "r²SCAN single point, 3 runs (9 atoms): from 10 s to 12 s (both of those: 288 k-points, spin-polarised, light settings) on 16 vCPUs, summing to 34 s.", "r²SCAN relaxation, 2 runs (9 atoms): 18 s (648 k-points, 5 steps) and 19 s (300 k-points, 7 steps) on 16 vCPUs (AMD EPYC).", "r²SCAN single point with band energies (9 atoms, 320 k-points, bands at 418 k-points): 18 s on 16 vCPUs (AMD EPYC).", "Together these used 27 vCPU-minutes."]}}